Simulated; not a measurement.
{"series": "Core levels after a step on amorphous InGaZnO₄ with 6.9 OH per nm²: first SiL₄ binds at O–H and loses L as HL; and in this step H₂O replaces the grafted group's L with OH, releasing HL", "what_changes": "the ligand L", "about": "These values are gathered from the members' own records, and the series may have further members that aren't given here. A pair of members is compared in the methods that have both. The methods disagree on it if two put it in opposite orders, each by more than any stated margin, and it's otherwise too close to tell if one is within that margin. Signs are counted likewise. A percentage is null where the mean size is within the margin. Agreement between methods doesn't show that they're right.", "quantities": [{"quantity": "Si 2p3/2 binding energy from the clean face's vacuum level, in eV", "methods_and_checks": ["Plane-wave PAW DFT in VASP 6.6.1, as the difference of total energies with and without a core hole, corrected on a surface for the hole's periodic images. Each functional takes the same structure, which r²SCAN+rVV10 in our DFT code relaxed, mostly from a learned potential's proposal. Each element's binding energies are tied to one measured line, so the functionals' agreement on their size shows little, and it's their changes between members that test them. The runs have a frozen core, and on our test molecules r²SCAN's 2p shifts of Al, Si, P and S were on average 6 to 7% larger than all-electron PySCF's, by up to 0.6 eV, and some metals' were off by as large a share or more. A small shift whose initial- and final-state parts nearly cancel can be off by a larger one. A member with unlike atoms of an element gives the sort that its note names. Unless the quantity names an element, that atom can be of another element from one member to the next, as the one that binds comes first. Outside metals each face has its own zero, its vacuum level, so a change of binding energy between faces includes that of their potentials, and spectra wouldn't show it as it stands. Members can differ in their site and coverage, and their own records have the known errors."], "members": [{"member": "Cl", "note": "2p3/2 of Si in Cl2HOSi, bonded to O and 2 Cl, and to O of the surface; its sort is unchecked against measurements", "r²SCAN": 107.58, "HSE06": 107.69, "PBEsol": 107.29}, {"member": "OEt", "note": "2p3/2 of Si in C4H11O3Si, bonded to 3 O, and to O of the surface; its sort is unchecked against measurements", "r²SCAN": 106.44, "HSE06": 106.49, "PBEsol": 106.24}], "agreement": {"margin": 0.1, "all methods": {"on_each_member's_sign": {"agree": 2, "disagree": 0}, "on_each_pair's_order": {"agree": 1, "disagree": 0}}, "HSE06 against r²SCAN": {"on_each_member's_sign": {"agree": 2, "disagree": 0}, "on_each_pair's_order": {"agree": 1, "disagree": 0}, "mean_difference": 0.08, "mean_absolute_difference_as_percent_of_the_mean_size": 0.1, "mean_absolute_difference_in_changes_between_members_as_percent_of_their_mean_size": 5.3}, "PBEsol against r²SCAN": {"on_each_member's_sign": {"agree": 2, "disagree": 0}, "on_each_pair's_order": {"agree": 1, "disagree": 0}, "mean_difference": -0.245, "mean_absolute_difference_as_percent_of_the_mean_size": 0.2, "mean_absolute_difference_in_changes_between_members_as_percent_of_their_mean_size": 7.9}}}, {"quantity": "O 1s binding energy from the clean face's vacuum level, in eV", "methods_and_checks": ["Plane-wave PAW DFT in VASP 6.6.1, as the difference of total energies with and without a core hole, corrected on a surface for the hole's periodic images. Each functional takes the same structure, which r²SCAN+rVV10 in our DFT code relaxed, mostly from a learned potential's proposal. Each element's binding energies are tied to one measured line, so the functionals' agreement on their size shows little, and it's their changes between members that test them. The runs have a frozen core, and on our test molecules r²SCAN's 2p shifts of Al, Si, P and S were on average 6 to 7% larger than all-electron PySCF's, by up to 0.6 eV, and some metals' were off by as large a share or more. A small shift whose initial- and final-state parts nearly cancel can be off by a larger one. A member with unlike atoms of an element gives the sort that its note names. Unless the quantity names an element, that atom can be of another element from one member to the next, as the one that binds comes first. Outside metals each face has its own zero, its vacuum level, so a change of binding energy between faces includes that of their potentials, and spectra wouldn't show it as it stands. Members can differ in their site and coverage, and their own records have the known errors."], "members": [{"member": "Cl", "note": "1s of O in Cl2HOSi, bonded to H and Si; its sort is unchecked against measurements", "r²SCAN": 536.84, "HSE06": 536.87, "PBEsol": 536.77}, {"member": "OEt", "note": "1s of O in C4H11O3Si, bonded to H and Si; its sort is unchecked against measurements", "r²SCAN": 536.35, "HSE06": 536.33, "PBEsol": 536.36}], "agreement": {"margin": 0.1, "all methods": {"on_each_member's_sign": {"agree": 2, "disagree": 0}, "on_each_pair's_order": {"agree": 1, "disagree": 0}}, "HSE06 against r²SCAN": {"on_each_member's_sign": {"agree": 2, "disagree": 0}, "on_each_pair's_order": {"agree": 1, "disagree": 0}, "mean_difference": 0.005, "mean_absolute_difference_as_percent_of_the_mean_size": 0.0, "mean_absolute_difference_in_changes_between_members_as_percent_of_their_mean_size": 10.2}, "PBEsol against r²SCAN": {"on_each_member's_sign": {"agree": 2, "disagree": 0}, "on_each_pair's_order": {"agree": 1, "disagree": 0}, "mean_difference": -0.03, "mean_absolute_difference_as_percent_of_the_mean_size": 0.0, "mean_absolute_difference_in_changes_between_members_as_percent_of_their_mean_size": 16.3}}}, {"quantity": "shift from the substrate's own line, of a surface atom that the species has changed, in eV", "methods_and_checks": ["Plane-wave PAW DFT in VASP 6.6.1, as the difference of total energies with and without a core hole, corrected on a surface for the hole's periodic images. Each functional takes the same structure, which r²SCAN+rVV10 in our DFT code relaxed, mostly from a learned potential's proposal. Each element's binding energies are tied to one measured line, so the functionals' agreement on their size shows little, and it's their changes between members that test them. The runs have a frozen core, and on our test molecules r²SCAN's 2p shifts of Al, Si, P and S were on average 6 to 7% larger than all-electron PySCF's, by up to 0.6 eV, and some metals' were off by as large a share or more. A small shift whose initial- and final-state parts nearly cancel can be off by a larger one. A member with unlike atoms of an element gives the sort that its note names. Unless the quantity names an element, that atom can be of another element from one member to the next, as the one that binds comes first. Outside metals each face has its own zero, its vacuum level, so a change of binding energy between faces includes that of their potentials, and spectra wouldn't show it as it stands. Members can differ in their site and coverage, and their own records have the known errors."], "members": [{"member": "Cl", "note": "1s of surface O bonded to Ga, and to Si of the species; its sort is unchecked against measurements", "r²SCAN": 1.74, "HSE06": 1.78, "PBEsol": 1.63}, {"member": "OEt", "note": "1s of surface O bonded to Ga, and to Si of the species; its sort is unchecked against measurements", "r²SCAN": 0.83, "HSE06": 0.82, "PBEsol": 0.76}], "agreement": {"margin": 0.1, "all methods": {"on_each_member's_sign": {"agree": 2, "disagree": 0}, "on_each_pair's_order": {"agree": 1, "disagree": 0}}, "HSE06 against r²SCAN": {"on_each_member's_sign": {"agree": 2, "disagree": 0}, "on_each_pair's_order": {"agree": 1, "disagree": 0}, "mean_difference": 0.015, "mean_absolute_difference_as_percent_of_the_mean_size": 1.9, "mean_absolute_difference_in_changes_between_members_as_percent_of_their_mean_size": 5.5}, "PBEsol against r²SCAN": {"on_each_member's_sign": {"agree": 2, "disagree": 0}, "on_each_pair's_order": {"agree": 1, "disagree": 0}, "mean_difference": -0.09, "mean_absolute_difference_as_percent_of_the_mean_size": 7.0, "mean_absolute_difference_in_changes_between_members_as_percent_of_their_mean_size": 4.4}}}]}